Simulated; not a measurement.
{"formula": "Ag2ZnSnS4", "space_group": "I-42m", "property": "Seebeck coefficient against doping and temperature", "of": {"carriers": "electrons"}, "method": {"name": "Boltzmann equation at a constant relaxation time, on HSE06's bands with spin–orbit coupling, as our own script fitted them to its levels and r²SCAN's", "program": "The DFT code and BoltzTraP2 26.3.1", "known_error": "In our tests on 16 doped crystals with gaps under 1 eV in r²SCAN, it missed 66 measured coefficients by 20 μV/K in the median, and nine in ten by under 70."}, "notes": ["BoltzTraP2 interpolated the bands from 122 k-points that symmetry leaves distinct, and misses further points near the edges by about 1 meV.", "Each mass is that of one parabolic band with as many electrons and the same conductivity or Seebeck coefficient.", "The values without an axis are for grains of all orientations side by side.", "While one sign of carrier conducts, the coefficient depends on how the relaxation time changes with energy, and not on its length. The second set of values has scattering in proportion to the density of states, which in doped crystals missed measurements by more, nearly always falling short, and sometimes had the wrong sign.", "The highest power factor is sought among the dopings of 10¹⁷ to 10²¹ per cm³ that give the coefficient the carriers' own sign, and leave the Fermi level within 0.5 eV of the gap.", "Doping only moves the Fermi level in the static crystal's bands, which is crude at 10²¹ per cm³. Phonon drag and polarons are left out, and whether the crystal can be so doped or so heated isn't calculated.", "The remaining notes are on the crystal's structure and ground state.", "A real form can lie above another if it is made at high pressure or temperature. DFT can also misrank two forms, as r²SCAN puts rutile above anatase, and hcp Co above bcc.", "r²SCAN puts Cu's and Ag's filled d levels too high, so such a compound's gap is typically 0.6 to 1.1 eV too narrow, and can close."], "caution": "Some of these results are doubtful; see the notes after them.", "values": {"net_doping_per_cm3": [1e+18, 1e+19, 1e+20, 1e+21], "seebeck_coefficient_microvolt_per_K": {"300 K": [-280, -112, -31, null], "600 K": [-372, -186, -62, null], "900 K": [-430, -239, -93, null]}, "seebeck_coefficient_with_scattering_by_density_of_states_microvolt_per_K": {"300 K": [-227, -72, -9, null], "600 K": [-314, -133, -20, null], "900 K": [-366, -177, -34, null]}, "seebeck_coefficient_by_axis_microvolt_per_K": {"a": {"300 K": [-279, -112, -31, null], "600 K": [-372, -186, -61, null], "900 K": [-430, -239, -93, null]}, "c": {"300 K": [-280, -113, -31, null], "600 K": [-373, -188, -62, null], "900 K": [-431, -240, -92, null]}}, "conductivity_over_relaxation_time_1e18_per_ohm_m_s": {"300 K": [0.14, 1.3, 9.9, null], "600 K": [0.13, 1.2, 9.6, null], "900 K": [0.12, 1.2, 9.2, null]}, "conductivity_over_relaxation_time_by_axis_1e18_per_ohm_m_s": {"a": {"300 K": [0.15, 1.4, 11, null], "600 K": [0.14, 1.3, 10, null], "900 K": [0.13, 1.2, 9.8, null]}, "c": {"300 K": [0.12, 1.1, 8.5, null], "600 K": [0.11, 1.1, 8.2, null], "900 K": [0.1, 0.98, 7.9, null]}}, "undoped_seebeck_coefficient_microvolt_per_K": {"900 K": -504}, "undoped_seebeck_coefficient_with_scattering_by_density_of_states_microvolt_per_K": {"900 K": -735}, "undoped_seebeck_coefficient_by_axis_microvolt_per_K": {"a": {"900 K": -522}, "c": {"900 K": -460}}, "undoped_conductivity_over_relaxation_time_1e18_per_ohm_m_s": {"900 K": 0.0017}, "undoped_conductivity_over_relaxation_time_by_axis_1e18_per_ohm_m_s": {"a": {"900 K": 0.0018}, "c": {"900 K": 0.0015}}, "undoped_carriers_of_each_sign_per_cm3": {"900 K": 1.2e+16}, "fermi_level_above_the_conduction_band_bottom_eV": {"300 K": [-0.01, 0.08, 0.34, null], "600 K": [-0.09, 0.05, 0.33, null], "900 K": [-0.19, 0.0, 0.31, null]}, "conductivity_mass_in_electron_masses": {"300 K": [0.2, 0.21, 0.29, null], "600 K": [0.22, 0.23, 0.29, null], "900 K": [0.24, 0.24, 0.31, null]}, "seebeck_mass_in_electron_masses": {"300 K": [0.19, 0.19, 0.22, null], "600 K": [0.19, 0.2, 0.23, null], "900 K": [0.2, 0.21, 0.24, null]}, "highest_power_factor_over_relaxation_time_1e10_W_per_m_K2_s": {"300 K": 1.7, "600 K": 4.6, "900 K": 8.3}, "doping_at_that_power_factor_per_cm3": {"300 K": 7e+18, "600 K": 2e+19, "900 K": 4e+19}, "seebeck_coefficient_at_that_power_factor_microvolt_per_K": {"300 K": -135, "600 K": -134, "900 K": -134}, "gap_of_these_bands_eV": 1.34}, "structure": {"cell": {"a": 5.48, "c": 12.211}, "sites": [["Ag", "4d", 0, 0.5, 0.25], ["Zn", "2a", 0, 0, 0], ["Sn", "2b", 0, 0, 0.5], ["S", "8i", 0.2443, 0.2443, 0.1145]], "relaxed_in": "r²SCAN", "starting_structure": "a calculated one from the Materials Project"}, "ground_state": {"method": "r²SCAN", "program": "dft", "energy_above_hull_meV_per_atom": 20, "magnetic_order": "none"}, "notes_on_the_results": {"notes": ["The bands are r²SCAN's, corrected by a fit to HSE06's own levels at 42 k-points. Near the edges the fit misses a point that is left out of it by about 2 meV, on average.", "The bands have a gap of 1.34 eV, against a gap of 0.65 eV in r²SCAN with spin–orbit coupling.", "Within 0.3 eV of their bottom, the conduction bands have minima at Γ (one valley).", "The undoped values hang on the gap, and the coefficient above all on the assumption that electrons and holes have the same relaxation time. At 900 K they hold only for a perfect crystal, since a real one's defects can outnumber so few carriers. At 300 and 600 K the gap is too wide for the sums to give them.", "A null Seebeck coefficient at one doping is where the Fermi level would lie over 0.5 eV beyond the gap, which wasn't calculated.", "The remaining notes are on the crystal's structure and ground state.", "The crystal lies 20 meV per atom above another structure of this formula, one from Alexandria in space group I-4."]}, "run_times": {"this_property": ["r²SCAN+SOC single point with band energies, 5 runs (8 atoms, 147 k-points): from 14 s (bands at 7 k-points) to 55 s (bands at 87 k-points) on 16 vCPUs, summing to 2.2 min.", "r²SCAN+SOC single point with band energies, 2 runs (8 atoms, 147 k-points): 41 s (bands at 2 k-points) and 52 s (bands at 3 k-points) on 4 vCPUs (AMD EPYC).", "Gaussian-process model of a hybrid's correction to the bands, 3 runs: 1 to 2 s each on 4 vCPUs (AMD EPYC), summing to 4 s.", "HSE06+SOC single point with band energies, 2 runs (8 atoms, 3×3×3 k-mesh, light settings): 4.6 min (bands at 16 k-points) and 5.9 min (bands at 20 k-points) on 16 vCPUs (AMD EPYC).", "BoltzTraP2, band interpolation and Boltzmann transport (8 atoms, 10 bands, 122 irreducible k-points): 8 s on 4 vCPUs (AMD EPYC).", "BoltzTraP2, band interpolation and search for valleys (8 atoms, 10 bands, 122 irreducible k-points): 7 s on 4 vCPUs (AMD EPYC).", "Together these used 3.5 vCPU-hours."]}}